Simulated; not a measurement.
{"formula": "SrCaSn2", "space_group": "Pmc2_1", "property": "electric field gradients and quadrupole couplings", "method": {"name": "r²SCAN", "program": "dft", "known_error": "In our tests on 74 crystals, 83 quadrupole couplings of various elements lay typically 10% from the measured ones, and within 25% four times in five, though small ones can be far off."}, "notes": ["The gradients are for atoms at rest. Vzz is the tensor's principal value of largest size. A coupling is the size of eQVzz/h, for the isotope's tabulated quadrupole moment Q (Stone, IAEA, INDC(NDS)-0833, 2021). A site's number counts its element's sites in the structure's order.", "Spin–orbit coupling is left out, which can move the gradients at and beside Sn. In our tests it moved some heavy elements' by next to nothing, and Bi's in Bi₂Se₃ by over half."], "caution": "Some of these results are doubtful; see the notes after them.", "values": {"sites": {"Sr": {"Vzz_1e21_V_per_m2": 2.87, "asymmetry": 0.38, "isotope": "87Sr", "quadrupole_coupling_size_MHz": 21.2, "highest_NQR_line_MHz": 3.49}, "Ca": {"Vzz_1e21_V_per_m2": 1.09, "asymmetry": 0.32, "Vzz_axis": "at 52° to its shortest bond (to Sn)", "isotope": "43Ca", "quadrupole_coupling_size_MHz": 1.07, "highest_NQR_line_MHz": 0.227}, "Sn1": {"Vzz_1e21_V_per_m2": -17.1, "asymmetry": 0.56}, "Sn2": {"Vzz_1e21_V_per_m2": -19.1, "asymmetry": 0.35}}}, "structure": {"cell": {"a": 4.449, "b": 6.368, "c": 9.236}, "sites": [["Sr", "2a", 0, 0.1281, 0], ["Ca", "2b", 0.5, 0.3716, 0.3599], ["Sn", "2a", 0, 0.3875, 0.6331], ["Sn", "2b", 0.5, 0.124, 0.726]], "relaxed_in": "r²SCAN", "starting_structure": "a calculated one from the Alexandria database"}, "ground_state": {"method": "r²SCAN", "program": "dft", "energy_above_hull_meV_per_atom": 31, "magnetic_order": "none"}, "notes_on_the_results": {"notes": ["At Sr, Sn1 and Sn2, a coarser mesh of k-points may change the gradient by up to a quarter, or by 0.04 × 10²¹ V/m² where it is small."]}, "run_times": {"this_property": ["r²SCAN single point with electric field gradients, 2 runs (8 atoms): 19 s (700 k-points) and 31 s (1,540 k-points) on 16 vCPUs (AMD EPYC)."]}}